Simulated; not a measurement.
{"material": "amorphous Hf₆₄Al₃₆ oxide", "family": "amorphous high-κ oxides", "design": {"base": "Hf", "second": "Al", "second_percent": 36, "third": null, "third_percent": 0, "fourth": null, "fourth_percent": 0, "nitrogen": 0}, "nominal_atomic_percent": {"Al": 12.77, "Hf": 22.7, "O": 64.54}, "method": "One cell of this glass, which learned potentials quenched from the melt and DFT then relaxed. One cell's values scatter about the glass's. Springs kept the hot anions from pairing. So fast a quench leaves more disorder than a real glass has, and the composition may really crystallise or unmix. VASP then calculated the cells in r²SCAN+rVV10 at one k-point, without spin. A cell counts as relaxed if no force is over 0.15 eV/Å. A learned potential proposes how the ions follow a strain or a field, and directions in which it slides are pinned. That can leave one cell's modulus a fifth too high. The moduli are Voigt's averages, an upper bound. Neighbours are counted within 1.32 times the cation's usual distance to its three nearest anions, and their means are over the cations. The mean bond length averages each kind of bond's median. The formation energy is from the elements' crystals and molecules, whose runs had their own cutoff and k-meshes, with no correction. The electrons' responses are plain r²SCAN's. The spectrum is of independent electrons on a finer mesh, with the empty bands raised by HSE06's shift. Tauc's line is fitted where α is 30,000 to 200,000 per cm, and no gap is given where it ends well below the cells' lowest transitions. The index is at 633 nm, from ε∞ in a finite field, with that spectrum's dispersion.", "check_against_measurements": {"summary": "Against measurements on dense films and bulk glasses of oxides and oxynitrides, this method's mean error, and its root-mean-square error in a change, were: density 1% low and 5% (45 cases); Young's modulus 18% low and 21% (29 cases); index 1% high and 3% (34 cases); dielectric constant κ 3% low and 37% (76 cases); Tauc gap 13% low and 23% (31 cases, and 1 with no value). Over amorphous materials of all sorts, they were 1% high and 2% for 50 bond lengths, and 1% high and 13% for 53 coordination numbers. No formation energy or thermal conductivity was compared.", "properties": {"density": {"bar": "met", "least_change_taken_as_resolved": "12%"}, "Young's modulus": {"bar": "missed, with an error in a change of 21% (23% among films), against a bar of 11% and 64% for predicting no change", "least_change_taken_as_resolved": "26%"}, "refractive index": {"bar": "missed, with an error in a change of 4.1% among films, against a bar of 3.5% and 19% for predicting no change", "least_change_taken_as_resolved": "7%"}, "dielectric constant κ": {"bar": "missed, with an error in a change of 37% (45% among films), against a bar of 15% and 90% for predicting no change", "least_change_taken_as_resolved": "57%"}, "Tauc gap": {"bar": "missed, with an error in a change of 23%, against a bar of 9% and 39% for predicting no change", "least_change_taken_as_resolved": "26%"}, "mean bond length": {"bar": "missed, with an error in a change of 2.7% among films, against a bar of 2% and 22% for predicting no change", "least_change_taken_as_resolved": "4%"}, "mean coordination number": {"bar": "missed, with an error in a change of 13% (15% among films), against a bar of 10% and 69% for predicting no change", "least_change_taken_as_resolved": "17%"}}}, "atoms_in_the_cell": {"Al": 12, "Hf": 23, "O": 64}, "density_g_per_cm3": 7.572, "youngs_modulus_gpa": 140.732, "mean_coordination": 5.743, "mean_bond_length_angstrom": 2.03, "formation_energy_ev_per_atom": -3.563, "bulk_modulus_gpa": 109.009, "shear_modulus_gpa": 54.767, "failures": [], "structure_from_the_learned_potential": {"cubic_cell_side_angstrom": 10.625, "positions_angstrom": {"Al": [[4.028, 8.315, 4.157], [9.297, 7.91, 1.887], [3.094, 6.024, 5.414], [2.212, 5.19, 7.68], [6.874, 5.795, 9.037], [1.554, 4.261, 10.062], [10.601, 5.892, 5.175], [5.359, 4.722, 7.043], [5.969, 7.557, 6.305], [0.832, 6.346, 1.958], [9.022, 5.408, 10.585], [4.462, 3.545, 9.628]], "Hf": [[9.731, 3.967, 7.682], [7.932, 1.063, 8.122], [1.395, 1.083, 6.594], [1.003, 8.906, 4.375], [6.663, 4.125, 1.783], [6.398, 0.136, 4.459], [2.362, 0.833, 9.733], [1.974, 0.992, 2.83], [5.528, 9.147, 9.374], [4.741, 1.789, 1.413], [3.499, 4.944, 2.104], [10.069, 3.625, 2.786], [6.11, 7.481, 1.268], [10.061, 1.985, 0.232], [4.145, 2.999, 4.66], [7.805, 3.617, 5.108], [9.152, 8.91, 6.587], [9.31, 0.787, 4.279], [1.996, 8.56, 8.19], [2.992, 8.713, 1.274], [4.34, 10.554, 6.912], [10.178, 9.592, 9.8], [7.651, 0.26, 1.436]], "O": [[2.662, 9.593, 3.277], [3.144, 0.296, 1.115], [9.594, 3.959, 0.757], [0.482, 2.723, 6.977], [2.466, 9.686, 6.437], [0.619, 0.337, 0.283], [5.889, 3.988, 5.56], [1.578, 8.677, 10.282], [8.12, 4.353, 3.142], [5.451, 3.243, 3.133], [9.118, 9.268, 0.857], [9.254, 2.567, 9.04], [0.308, 10.62, 3.322], [1.417, 5.434, 6.049], [2.564, 6.852, 1.977], [2.389, 1.63, 4.786], [8.606, 0.651, 10.222], [4.934, 9.533, 5.089], [9.063, 1.646, 2.118], [7.25, 5.402, 0.301], [8.094, 0.139, 6.05], [10.003, 6.581, 0.841], [0.241, 7.955, 2.721], [5.339, 5.79, 2.107], [10.616, 8.277, 8.127], [3.056, 1.447, 7.631], [8.069, 2.795, 6.929], [1.631, 4.868, 1.071], [10.35, 7.634, 5.378], [5.721, 0.48, 2.618], [4.159, 1.862, 10.026], [7.559, 8.09, 5.881], [3.661, 4.591, 6.592], [6.695, 2.234, 0.929], [8.652, 9.774, 8.353], [10.553, 10.29, 5.701], [6.049, 0.443, 8.324], [7.467, 1.855, 4.3], [3.254, 4.807, 4.056], [8.63, 5.408, 8.859], [2.779, 6.872, 7.702], [1.295, 2.559, 10.004], [5.272, 8.723, 7.426], [9.872, 2.7, 4.533], [6.289, 6.156, 7.346], [6.582, 7.433, 9.712], [8.041, 10.084, 3.35], [0.793, 2.403, 2.034], [0.248, 5.391, 3.428], [4.653, 3.89, 0.721], [0.902, 0.092, 8.413], [4.729, 6.916, 5.209], [9.245, 4.974, 5.88], [6.366, 9.647, 0.508], [5.786, 4.21, 8.712], [4.317, 8.051, 0.0], [4.733, 8.341, 2.52], [3.283, 2.6, 2.613], [3.578, 9.894, 8.903], [3.061, 4.47, 9.171], [0.669, 4.96, 8.706], [7.717, 7.441, 2.331], [2.449, 7.511, 4.636], [5.071, 1.377, 5.589]]}}, "structure_relaxed_by_dft": {"cubic_cell_side_angstrom": 10.614, "positions_angstrom": {"Al": [[4.018, 8.295, 4.142], [9.293, 7.912, 1.909], [3.087, 6.011, 5.418], [2.199, 5.177, 7.683], [6.868, 5.794, 9.018], [1.543, 4.261, 10.068], [10.585, 5.892, 5.175], [5.354, 4.714, 7.032], [5.956, 7.552, 6.29], [0.839, 6.351, 1.969], [9.017, 5.414, 10.579], [4.453, 3.544, 9.623]], "Hf": [[9.71, 3.974, 7.667], [7.922, 1.073, 8.117], [1.383, 1.084, 6.587], [1.014, 8.912, 4.401], [6.652, 4.118, 1.771], [6.415, 0.099, 4.469], [2.369, 0.835, 9.72], [1.974, 0.983, 2.817], [5.509, 9.143, 9.357], [4.754, 1.769, 1.413], [3.498, 4.926, 2.116], [10.072, 3.637, 2.773], [6.104, 7.465, 1.244], [10.057, 1.979, 0.233], [4.139, 2.981, 4.657], [7.787, 3.616, 5.083], [9.141, 8.923, 6.586], [9.305, 0.807, 4.269], [1.99, 8.551, 8.175], [2.99, 8.699, 1.281], [4.334, 10.541, 6.892], [10.177, 9.576, 9.794], [7.658, 0.248, 1.437]], "O": [[2.667, 9.578, 3.276], [3.146, 0.285, 1.108], [9.59, 3.956, 0.742], [0.492, 2.739, 6.974], [2.441, 9.668, 6.414], [0.626, 0.329, 0.292], [5.864, 3.96, 5.553], [1.574, 8.665, 10.268], [8.118, 4.335, 3.122], [5.449, 3.242, 3.124], [9.109, 9.262, 0.867], [9.259, 2.553, 9.017], [0.317, 10.609, 3.333], [1.405, 5.429, 6.051], [2.576, 6.835, 1.977], [2.376, 1.609, 4.787], [8.599, 0.652, 10.22], [4.914, 9.512, 5.081], [9.06, 1.646, 2.117], [7.244, 5.415, 0.299], [8.108, 0.166, 6.054], [9.994, 6.585, 0.853], [0.261, 7.96, 2.723], [5.329, 5.779, 2.094], [10.601, 8.274, 8.108], [3.053, 1.436, 7.618], [8.053, 2.807, 6.918], [1.614, 4.852, 1.097], [10.331, 7.64, 5.373], [5.745, 0.476, 2.629], [4.167, 1.856, 10.009], [7.521, 8.152, 5.854], [3.65, 4.583, 6.601], [6.696, 2.228, 0.913], [8.636, 9.771, 8.353], [10.539, 10.298, 5.71], [6.037, 0.435, 8.289], [7.454, 1.842, 4.301], [3.249, 4.79, 4.066], [8.625, 5.404, 8.852], [2.771, 6.861, 7.68], [1.307, 2.556, 10.0], [5.244, 8.699, 7.415], [9.849, 2.724, 4.525], [6.302, 6.145, 7.316], [6.57, 7.43, 9.686], [8.063, 10.067, 3.352], [0.799, 2.396, 2.028], [0.244, 5.404, 3.436], [4.639, 3.866, 0.729], [0.896, 0.092, 8.41], [4.722, 6.899, 5.197], [9.224, 4.98, 5.868], [6.356, 9.651, 0.496], [5.777, 4.222, 8.711], [4.318, 8.044, 0.003], [4.734, 8.33, 2.51], [3.294, 2.572, 2.627], [3.562, 9.878, 8.884], [3.052, 4.475, 9.18], [0.659, 4.957, 8.71], [7.704, 7.44, 2.326], [2.443, 7.494, 4.628], [5.065, 1.353, 5.563]]}}, "run_times": ["melt and quench on the learned potential PET-MAD-S 1.6, 6 runs (96 to 104 atoms): 3,373 to 3,731 s each on 4 vCPUs (Intel Xeon).", "r²SCAN+rVV10 relaxation in VASP, 6 runs (96 to 104 atoms): 254 to 562 s each on 16 vCPUs (AMD EPYC, Intel Xeon).", "r²SCAN response to a field in VASP, 4 runs (96 to 104 atoms): 673 to 1,293 s each on 16 vCPUs (AMD EPYC, Intel Xeon).", "r²SCAN+rVV10 force constants in VASP, 4 runs (96 to 104 atoms): 468 to 662 s each on 16 vCPUs (AMD EPYC).", "r²SCAN+rVV10 elastic constants in VASP, 6 runs (96 to 104 atoms): 765 to 1,369 s each on 16 vCPUs (AMD EPYC, Intel Xeon).", "HSE06 levels in VASP, 4 runs (96 to 104 atoms): 140 to 217 s each on 16 vCPUs (AMD EPYC, Intel Xeon).", "r²SCAN optical spectrum in VASP, 4 runs (96 to 104 atoms): 490 to 588 s each on 16 vCPUs (AMD EPYC, Intel Xeon)."]}